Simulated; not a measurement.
{"series": "The B step (close-packed, with a triangular microfacet) between (111) terraces, on the (775) faces of fcc crystals", "what_changes": "the crystal", "about": "These values are gathered from the members' own records, and the series may have further members that aren't given here. A pair of members is compared in the methods that have both. The methods disagree on it if two put it in opposite orders, each by more than any stated margin, and it's otherwise too close to tell if one is within that margin. Signs are counted likewise. A percentage is null where the mean size is within the margin. Agreement between methods doesn't show that they're right.", "quantities": [{"quantity": "the step's energy, in meV/Å", "methods_and_checks": [{"for": ["Ag", "Cu", "Ir", "Ni", "Pt", "Rh"], "about": "Single points in VASP on PBEsol's structures, each stretched to the method's own bulk lattice, at 0 K and with no reconstruction. The slabs are about 18 Å thick, with 0.3 eV of smearing. The method missed our check against 13 measured step energies: r²SCAN+rVV10 was within 20% on Cu, Ag, Pt and Pb, but far off on TiN(111) and Nb(110). Its dipoles were 28% and 76% under two measured ones."}, {"for": ["Al"], "about": "Single points in VASP on PBEsol's structures, each stretched to the method's own bulk lattice, at 0 K and with no reconstruction. The slabs are about 24 Å thick, with 0.6 eV of smearing. The k-mesh is about 1.4 times as dense each way as our usual one. The method missed our check against 13 measured step energies: r²SCAN+rVV10 was within 20% on Cu, Ag, Pt and Pb, but far off on TiN(111) and Nb(110). Its dipoles were 28% and 76% under two measured ones."}, {"for": ["fcc Co"], "about": "Single points in VASP on PBEsol's structures, each stretched to the method's own bulk lattice, at 0 K and with no reconstruction. The slabs are about 18 Å thick, with 0.3 eV of smearing. The method missed our check against 13 measured step energies: r²SCAN+rVV10 was within 20% on Cu, Ag, Pt and Pb, but far off on TiN(111) and Nb(110). Its dipoles were 28% and 76% under two measured ones. For cobalt, r²SCAN+rVV10 may be unreliable. Unlike PBEsol, RPBE and the LDA, it puts the fcc crystal below the hcp one in our runs, and its energies of steps on fcc Co(100) are 53 to 71% above PBEsol's."}], "members": [{"member": "Ag", "r²SCAN+rVV10": 89.1, "PBEsol": 83.2, "RPBE": 51.4, "LDA": 94.1}, {"member": "Al", "note": "The thinner slab moves PBEsol's dipole of 0.023 debye by 0.025, so the dipoles are only rough.", "r²SCAN+rVV10": 95.8, "PBEsol": 89.8, "RPBE": 73.3, "LDA": 88.2}, {"member": "Cu", "r²SCAN+rVV10": 124.9, "PBEsol": 119.3, "RPBE": 84.4, "LDA": 128.7}, {"member": "Ir", "r²SCAN+rVV10": 237.4, "PBEsol": 238.8, "RPBE": 188.1, "LDA": 249.3}, {"member": "Ni", "r²SCAN+rVV10": 169.9, "PBEsol": 169.7, "RPBE": 130.5, "LDA": 182.8}, {"member": "Pt", "note": "In r²SCAN+rVV10, spin lowers the thinner slab by 16 meV for each period of step, so that method's values, which are without spin, aren't of its lowest state. The other methods weren't tried with spin.", "r²SCAN+rVV10": 89.3, "PBEsol": 100.7, "RPBE": 54.8, "LDA": 110.6}, {"member": "Rh", "note": "In r²SCAN+rVV10, spin lowers the thinner slab by 5 meV for each period of step, so that method's values, which are without spin, aren't of its lowest state. The other methods weren't tried with spin.", "r²SCAN+rVV10": 191.3, "PBEsol": 195.4, "RPBE": 148.1, "LDA": 208.7}, {"member": "fcc Co", "r²SCAN+rVV10": 178.1, "PBEsol": 191.1, "RPBE": 149.9, "LDA": 205.2}], "agreement": {"margin": 3.0, "all methods": {"on_each_member's_sign": {"agree": 8, "disagree": 0}, "on_each_pair's_order": {"agree": 24, "disagree": 2, "too_close_to_tell": 2}}, "PBEsol against r²SCAN+rVV10": {"on_each_member's_sign": {"agree": 8, "disagree": 0}, "on_each_pair's_order": {"agree": 26, "disagree": 1, "too_close_to_tell": 1}, "mean_difference": 1.52, "mean_absolute_difference_as_percent_of_the_mean_size": 4.0, "mean_absolute_difference_in_changes_between_members_as_percent_of_their_mean_size": 13.6}, "RPBE against r²SCAN+rVV10": {"on_each_member's_sign": {"agree": 8, "disagree": 0}, "on_each_pair's_order": {"agree": 26, "disagree": 0, "too_close_to_tell": 2}, "mean_difference": -36.9, "mean_absolute_difference_as_percent_of_the_mean_size": 25.1, "mean_absolute_difference_in_changes_between_members_as_percent_of_their_mean_size": 15.3}, "LDA against r²SCAN+rVV10": {"on_each_member's_sign": {"agree": 8, "disagree": 0}, "on_each_pair's_order": {"agree": 25, "disagree": 2, "too_close_to_tell": 1}, "mean_difference": 11.5, "mean_absolute_difference_as_percent_of_the_mean_size": 9.1, "mean_absolute_difference_in_changes_between_members_as_percent_of_their_mean_size": 20.0}}}, {"quantity": "the step's dipole, in debye for each period", "methods_and_checks": [{"for": ["Ag", "Cu", "Ir", "Ni", "Pt", "Rh"], "about": "Single points in VASP on PBEsol's structures, each stretched to the method's own bulk lattice, at 0 K and with no reconstruction. The slabs are about 18 Å thick, with 0.3 eV of smearing. The method missed our check against 13 measured step energies: r²SCAN+rVV10 was within 20% on Cu, Ag, Pt and Pb, but far off on TiN(111) and Nb(110). Its dipoles were 28% and 76% under two measured ones."}, {"for": ["Al"], "about": "Single points in VASP on PBEsol's structures, each stretched to the method's own bulk lattice, at 0 K and with no reconstruction. The slabs are about 24 Å thick, with 0.6 eV of smearing. The k-mesh is about 1.4 times as dense each way as our usual one. The method missed our check against 13 measured step energies: r²SCAN+rVV10 was within 20% on Cu, Ag, Pt and Pb, but far off on TiN(111) and Nb(110). Its dipoles were 28% and 76% under two measured ones."}, {"for": ["fcc Co"], "about": "Single points in VASP on PBEsol's structures, each stretched to the method's own bulk lattice, at 0 K and with no reconstruction. The slabs are about 18 Å thick, with 0.3 eV of smearing. The method missed our check against 13 measured step energies: r²SCAN+rVV10 was within 20% on Cu, Ag, Pt and Pb, but far off on TiN(111) and Nb(110). Its dipoles were 28% and 76% under two measured ones. For cobalt, r²SCAN+rVV10 may be unreliable. Unlike PBEsol, RPBE and the LDA, it puts the fcc crystal below the hcp one in our runs, and its energies of steps on fcc Co(100) are 53 to 71% above PBEsol's."}], "members": [{"member": "Ag", "r²SCAN+rVV10": 0.119, "PBEsol": 0.118, "RPBE": 0.097, "LDA": 0.118}, {"member": "Al", "note": "The thinner slab moves PBEsol's dipole of 0.023 debye by 0.025, so the dipoles are only rough."}, {"member": "Cu", "r²SCAN+rVV10": 0.146, "PBEsol": 0.137, "RPBE": 0.127, "LDA": 0.131}, {"member": "Ir", "r²SCAN+rVV10": 0.223, "PBEsol": 0.209, "RPBE": 0.202, "LDA": 0.203}, {"member": "Ni", "r²SCAN+rVV10": 0.174, "PBEsol": 0.168, "RPBE": 0.153}, {"member": "Pt", "note": "In r²SCAN+rVV10, spin lowers the thinner slab by 16 meV for each period of step, so that method's values, which are without spin, aren't of its lowest state. The other methods weren't tried with spin.", "r²SCAN+rVV10": 0.198, "PBEsol": 0.186, "RPBE": 0.166, "LDA": 0.184}, {"member": "Rh", "note": "In r²SCAN+rVV10, spin lowers the thinner slab by 5 meV for each period of step, so that method's values, which are without spin, aren't of its lowest state. The other methods weren't tried with spin.", "r²SCAN+rVV10": 0.199, "PBEsol": 0.193, "RPBE": 0.179, "LDA": 0.188}, {"member": "fcc Co", "r²SCAN+rVV10": 0.215, "PBEsol": 0.209, "RPBE": 0.204, "LDA": 0.205}]}]}